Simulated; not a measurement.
{"material": "amorphous Ge₅₀Te₃₅Se₁₅", "family": "selector and phase-change alloys", "design": {"base": "Ge", "second": "Se", "second_percent": 15, "third": "Te", "third_percent": 35, "fourth": null, "fourth_percent": 0}, "nominal_atomic_percent": {"Ge": 50.0, "Se": 15.0, "Te": 35.0}, "method": "One cell of this glass, which learned potentials quenched from the melt and DFT then relaxed. One cell's values scatter about the glass's. The melts were cooled under a load, which was chosen to bring six trial glasses near their measured densities. So fast a quench leaves more disorder than a real glass has, and the composition may really crystallise or unmix. The cells were relaxed in r²SCAN+rVV10 at one k-point, without spin, first by VASP and then more tightly by our DFT code, which moved this cell's atoms by up to 0.66 Å. The density, the neighbours, the spectrum and HSE06's levels are our DFT code's, of the cells as it left them. The moduli, the formation energy and any dielectric constant are VASP's, of the cells as VASP had left them. A cell counts as relaxed if no force is over 0.15 eV/Å. A learned potential proposes how the ions follow a strain or a field, and directions in which it slides are pinned. That can leave one cell's modulus a fifth too high. The moduli are Voigt's averages, an upper bound. Neighbours are counted within 0.4 Å of the sum of their covalent radii but not across four-membered rings, and their means are over the atoms. The mean bond length averages each kind of bond's median. The formation energy is from the elements' crystals and molecules, whose runs had their own cutoff and k-meshes, with no correction. The electrons' responses are plain r²SCAN's. The spectrum is our DFT code's, of independent electrons on a 2×2×2 mesh, with the empty bands raised by HSE06's shift. Tauc's line is fitted where α is 100,000 to 400,000 per cm. The index is at 1550 nm, from that spectrum alone. The index leaves out the defects' absorption, below the Tauc gap or under 0.25 eV in r²SCAN. A nearly gapless cell's index can be a fifth from the others'. In plain r²SCAN this cell's gap is 0.60 eV at Γ, but 0.42 eV on the spectrum's mesh, so a gap at Γ overstates its band gap.", "check_against_measurements": {"summary": "Against measurements on chalcogenide films and glasses, this method's mean error, and its root-mean-square error in a change, were: density 3% low and 4% (32 cases, and 1 with no value); Young's modulus 14% low and 20% (32 cases); index 7% high and 11% (18 cases); dielectric constant κ 4% high and 24% (8 cases, and 2 with no value); Tauc gap 22% low and 29% (27 cases). Over amorphous materials of all sorts, they were 1% high and 2% for 50 bond lengths, and 1% high and 13% for 53 coordination numbers. Between like materials the Tauc gap did no better than predicting no change. There were too few cases to judge dielectric constant κ. No formation energy or thermal conductivity was compared. The check didn't have our DFT code's relaxation, spectra and levels, so the errors with those are untested.", "properties": {"density": {"bar": "met", "least_change_taken_as_resolved": "10%"}, "Young's modulus": {"bar": "missed, with an error in a change of 20%, against a bar of 13% and 44% for predicting no change", "least_change_taken_as_resolved": "22%"}, "refractive index": {"bar": "missed, with an error in a change of 11%, against a bar of 3.5% and 22% for predicting no change", "least_change_taken_as_resolved": "13%"}, "mean bond length": {"bar": "missed, with an error in a change of 2.7% among films, against a bar of 2% and 22% for predicting no change", "least_change_taken_as_resolved": "4%"}, "mean coordination number": {"bar": "missed, with an error in a change of 13% (15% among films), against a bar of 10% and 69% for predicting no change", "least_change_taken_as_resolved": "17%"}}, "failed": {"Tauc gap, between like materials": "an error in a change of 29%, against a bar of 9% and 24% for predicting no change"}}, "atoms_in_the_cell": {"Ge": 50, "Se": 15, "Te": 35}, "density_g_per_cm3": 5.335, "youngs_modulus_gpa": null, "mean_coordination": 3.0, "mean_bond_length_angstrom": 2.606, "formation_energy_ev_per_atom": 0.014, "refractive_index": 4.402, "tauc_gap_ev": 0.627, "bulk_modulus_gpa": null, "shear_modulus_gpa": null, "hse06_gap_between_levels_at_gamma_ev": 0.857, "failures": ["It gave no response to a field. As VASP had left it, its gap in r²SCAN is under 0.25 eV, which is too narrow for a finite field."], "structure_from_the_learned_potential": {"cubic_cell_side_angstrom": 14.189, "positions_angstrom": {"Ge": [[13.76, 6.133, 7.054], [7.999, 8.597, 12.646], [10.136, 3.422, 11.482], [5.748, 9.962, 8.598], [9.164, 11.988, 10.121], [6.553, 2.969, 12.875], [0.544, 4.72, 13.033], [3.046, 4.685, 13.39], [0.182, 2.448, 11.87], [4.822, 8.843, 6.537], [0.212, 12.294, 4.08], [11.021, 9.599, 0.231], [3.61, 0.652, 12.489], [13.356, 6.838, 12.587], [4.048, 2.441, 5.709], [7.444, 13.404, 13.932], [3.203, 4.764, 5.541], [5.813, 9.864, 0.959], [3.222, 5.261, 3.124], [12.754, 10.469, 10.078], [2.898, 7.836, 0.977], [1.078, 13.364, 0.707], [12.433, 1.586, 6.093], [10.974, 0.156, 4.509], [1.046, 8.923, 7.391], [1.233, 6.191, 2.053], [0.923, 4.172, 6.277], [0.396, 0.948, 9.567], [3.258, 10.238, 1.753], [11.564, 5.547, 5.972], [8.976, 2.866, 5.134], [11.577, 6.566, 10.797], [10.983, 13.775, 11.85], [1.893, 11.543, 11.066], [10.104, 11.729, 1.86], [5.836, 12.367, 8.177], [12.601, 8.983, 3.462], [4.166, 6.53, 7.063], [2.06, 0.977, 5.12], [7.75, 6.6, 6.132], [13.313, 10.363, 13.756], [11.078, 3.416, 9.223], [9.945, 5.532, 12.803], [10.801, 10.694, 6.567], [3.843, 13.76, 7.629], [6.713, 5.181, 0.008], [6.084, 10.244, 12.643], [9.647, 8.548, 7.287], [9.468, 5.695, 2.641], [7.191, 0.726, 5.854]], "Se": [[10.242, 9.326, 12.133], [9.85, 13.553, 14.142], [3.983, 6.872, 13.211], [1.576, 1.471, 13.723], [12.998, 10.435, 5.544], [4.428, 7.279, 2.829], [9.19, 1.162, 3.255], [6.184, 1.146, 0.272], [11.336, 11.972, 8.564], [6.743, 12.418, 11.879], [7.927, 13.411, 8.539], [0.651, 11.0, 8.854], [6.231, 5.9, 7.994], [14.016, 4.477, 1.124], [2.569, 13.947, 10.295]], "Te": [[0.186, 13.902, 6.532], [4.315, 9.563, 10.784], [3.263, 12.023, 13.866], [7.581, 6.177, 11.641], [9.435, 12.267, 5.04], [0.821, 8.854, 12.445], [11.192, 0.982, 8.485], [1.904, 2.837, 8.337], [13.533, 12.674, 12.487], [7.022, 12.04, 1.901], [8.132, 9.483, 9.513], [4.208, 3.292, 11.455], [2.671, 13.58, 3.147], [7.265, 4.792, 4.066], [9.634, 4.976, 7.702], [4.071, 3.512, 1.377], [5.619, 12.656, 5.557], [0.349, 7.263, 4.262], [13.288, 4.752, 9.568], [8.087, 1.859, 11.04], [2.887, 10.394, 5.967], [10.515, 7.617, 4.766], [7.946, 8.204, 1.085], [0.416, 10.471, 1.876], [12.04, 8.21, 8.702], [0.575, 2.808, 4.052], [12.508, 13.525, 2.536], [2.441, 7.04, 8.92], [12.073, 7.22, 0.763], [11.925, 2.028, 12.929], [9.054, 3.829, 0.647], [6.945, 8.981, 5.087], [5.604, 1.671, 3.794], [11.243, 3.949, 3.908], [5.435, 1.816, 7.807]]}}, "structure_relaxed_by_dft": {"cubic_cell_side_angstrom": 14.243, "positions_angstrom": {"Ge": [[13.691, 6.238, 7.054], [8.097, 8.597, 12.724], [10.226, 3.438, 11.645], [5.857, 9.856, 8.43], [9.325, 11.884, 10.101], [6.555, 2.984, 12.865], [0.47, 4.753, 13.099], [2.999, 4.724, 13.401], [0.166, 2.535, 11.765], [4.73, 8.782, 6.432], [0.119, 12.405, 3.729], [11.11, 9.74, 0.218], [3.797, 0.602, 12.345], [13.361, 6.901, 12.693], [3.636, 2.465, 6.215], [7.419, 13.459, 13.937], [3.076, 4.788, 5.547], [5.826, 9.967, 0.828], [3.17, 5.258, 3.114], [13.065, 10.611, 10.277], [2.933, 7.844, 0.979], [1.193, 13.551, 0.589], [12.599, 1.685, 6.08], [11.096, 0.258, 4.412], [0.985, 9.033, 7.318], [1.178, 6.226, 2.075], [0.728, 4.27, 6.146], [0.278, 0.8, 9.327], [3.366, 10.242, 1.736], [11.414, 5.558, 6.188], [8.953, 2.588, 5.308], [11.502, 6.637, 10.952], [11.119, 13.901, 11.998], [2.256, 11.504, 11.038], [10.116, 11.794, 1.816], [6.01, 12.291, 8.119], [12.597, 9.019, 3.424], [3.98, 6.544, 7.102], [1.967, 0.902, 5.233], [7.572, 6.366, 6.276], [13.365, 10.501, 13.752], [11.187, 3.567, 9.395], [10.0, 5.495, 13.056], [11.235, 11.183, 6.584], [3.874, 13.542, 7.802], [6.701, 5.171, 14.233], [6.205, 10.254, 12.574], [10.279, 9.074, 7.367], [9.188, 5.545, 2.893], [6.866, 0.769, 5.709]], "Se": [[10.338, 9.347, 12.2], [9.815, 13.66, 0.003], [3.981, 6.889, 13.222], [1.738, 1.415, 13.575], [13.288, 10.692, 5.364], [4.442, 7.23, 2.815], [9.168, 1.17, 3.27], [6.128, 1.157, 0.197], [11.632, 12.149, 8.729], [6.786, 12.465, 11.849], [8.117, 13.322, 8.533], [0.835, 11.042, 8.908], [5.983, 5.834, 8.106], [14.054, 4.443, 1.149], [2.708, 13.896, 10.169]], "Te": [[0.135, 13.88, 6.669], [4.503, 9.424, 10.702], [3.322, 12.108, 13.963], [7.707, 6.147, 11.749], [9.601, 12.444, 5.098], [0.767, 8.946, 12.414], [11.539, 1.146, 8.691], [1.69, 2.968, 8.277], [13.738, 12.819, 12.54], [6.914, 12.165, 1.878], [8.327, 9.243, 9.226], [4.219, 3.301, 11.441], [3.089, 13.829, 3.28], [7.065, 4.43, 4.323], [9.539, 5.033, 7.978], [3.891, 3.486, 1.327], [5.95, 12.523, 5.494], [0.276, 7.33, 4.281], [13.372, 4.928, 9.694], [8.208, 1.833, 11.136], [2.879, 10.445, 5.904], [10.369, 7.744, 5.127], [7.922, 8.301, 1.076], [0.37, 10.397, 1.881], [12.292, 8.334, 8.887], [0.445, 2.65, 4.022], [12.415, 13.598, 2.287], [2.301, 7.233, 8.965], [12.142, 7.378, 0.849], [12.039, 2.025, 13.057], [9.023, 3.837, 0.815], [6.878, 8.733, 5.042], [5.146, 1.61, 3.796], [11.203, 4.084, 4.028], [5.392, 1.602, 7.937]]}}, "structure_as_vasp_had_left_it": {"cubic_cell_side_angstrom": 14.217, "positions_angstrom": {"Ge": [[13.801, 6.22, 6.973], [8.033, 8.581, 12.661], [10.203, 3.435, 11.517], [5.742, 9.901, 8.554], [9.259, 11.905, 10.086], [6.578, 2.956, 12.899], [0.523, 4.718, 13.05], [3.047, 4.698, 13.439], [0.229, 2.44, 11.813], [4.743, 8.845, 6.479], [0.198, 12.31, 3.978], [11.02, 9.703, 0.223], [3.711, 0.632, 12.482], [13.306, 6.847, 12.577], [3.942, 2.435, 5.896], [7.469, 13.416, 13.967], [3.133, 4.756, 5.553], [5.828, 9.872, 0.974], [3.168, 5.26, 3.136], [12.879, 10.521, 10.214], [2.942, 7.866, 0.995], [1.188, 13.438, 0.698], [12.579, 1.586, 6.113], [11.1, 0.14, 4.509], [0.973, 9.071, 7.371], [1.201, 6.226, 2.048], [0.806, 4.163, 6.169], [0.392, 0.86, 9.449], [3.27, 10.275, 1.817], [11.503, 5.612, 6.049], [8.941, 2.738, 5.113], [11.529, 6.543, 10.715], [10.984, 13.911, 11.892], [2.016, 11.564, 11.13], [10.137, 11.787, 1.837], [5.817, 12.323, 8.172], [12.558, 9.027, 3.373], [4.037, 6.56, 7.077], [2.08, 0.905, 5.095], [7.664, 6.533, 6.217], [13.281, 10.497, 13.738], [11.169, 3.457, 9.259], [10.018, 5.537, 12.89], [10.902, 10.827, 6.587], [3.783, 13.68, 7.774], [6.722, 5.205, 14.214], [6.117, 10.231, 12.666], [9.884, 8.642, 7.276], [9.332, 5.504, 2.805], [7.224, 0.654, 6.154]], "Se": [[10.275, 9.386, 12.159], [9.865, 13.663, 0.003], [4.005, 6.874, 13.23], [1.679, 1.452, 13.732], [13.034, 10.549, 5.433], [4.433, 7.251, 2.852], [9.279, 1.148, 3.24], [6.155, 1.122, 0.269], [11.439, 12.0, 8.618], [6.764, 12.423, 11.915], [7.9, 13.391, 8.605], [0.724, 11.079, 8.923], [6.101, 5.954, 8.056], [14.013, 4.47, 1.13], [2.604, 13.98, 10.263]], "Te": [[0.224, 13.836, 6.578], [4.333, 9.522, 10.795], [3.375, 12.095, 13.98], [7.662, 6.135, 11.662], [9.465, 12.345, 5.067], [0.703, 8.92, 12.394], [11.249, 1.05, 8.47], [1.82, 2.882, 8.262], [13.581, 12.782, 12.433], [7.087, 12.064, 1.935], [8.169, 9.391, 9.404], [4.215, 3.278, 11.478], [2.83, 13.616, 3.078], [7.041, 4.598, 4.108], [9.602, 4.99, 7.814], [4.022, 3.5, 1.385], [5.666, 12.728, 5.514], [0.324, 7.385, 4.226], [13.373, 4.797, 9.588], [8.184, 1.797, 11.12], [2.875, 10.504, 5.93], [10.436, 7.63, 4.73], [7.936, 8.173, 1.066], [0.4, 10.468, 1.845], [12.183, 8.271, 8.709], [0.571, 2.686, 3.95], [12.57, 13.625, 2.446], [2.336, 7.222, 8.956], [12.094, 7.336, 0.776], [12.001, 2.057, 12.971], [9.083, 3.847, 0.694], [6.902, 8.909, 5.061], [5.736, 1.785, 3.991], [11.219, 3.925, 4.025], [5.389, 1.736, 7.957]]}}, "notes_on_the_results": {"why_null": "Values of youngs_modulus_gpa, bulk_modulus_gpa and shear_modulus_gpa that aren't known to be sound are left out."}, "run_times": ["melt and quench on a learned NEP in LAMMPS, and an anneal on PET-MAD-S 1.6, 6 runs (100 atoms): 893 to 1,124 s each on 4 vCPUs (AMD EPYC, Intel Xeon).", "r²SCAN+rVV10 relaxation in our DFT code, 6 runs (100 atoms): 74 to 212 s each on 8 vCPUs (AMD EPYC, Intel Xeon).", "r²SCAN optical spectrum and HSE06 levels in our DFT code, 6 runs (100 atoms): 106 to 137 s each on 16 vCPUs (AMD EPYC)."]}